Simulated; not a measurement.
{"formula": "Ca5ZnO6", "space_group": "C2/m", "property": "point defect", "of": {"defect": "interstitial Zn"}, "method": {"name": "HSE06 supercell at one k-point, with the atoms held where r²SCAN left them after a search in PBEsol, and corrected for its size", "program": "VASP 6.6.1, with our DFT code for the band gap and the permittivities, and pydefect 0.10.1 for the correction"}, "notes": ["Charges from +2 to 0 were calculated, in a supercell of 72 atoms whose images lie 10.0 Å apart. There, at one mean-value k-point, away from Γ, VASP relaxed seven defect structures with PBEsol, and then, with r²SCAN, the best at each charge that the defect held. A relaxation stops, often at its first step in the second functional, once it is predicted to gain under 4 meV more in the first or 8 meV in the second, and that gain is counted. One that runs out of steps may have up to 50 meV left. The size correction (after Kumagai and Oba) uses a static permittivity of 27 to 72 by axis.", "Each charge's spin was chosen at a k-point that splits degenerate levels, and in PBEsol unless another came close there, so a higher one may be the true one. Only its likeliest places were calculated, so a lower one may have been missed. Only the nearest neighbours are listed, so longer bonds may be left out.", "The remaining notes are on the crystal's structure and ground state.", "The gap in r²SCAN is typically 20 to 30% too narrow, by our tests."], "caution": "Some of these results are doubtful; see the notes after them.", "values": {"host_band_gap_eV": 5.14, "stable_charges": [2, 1, 0], "further_charges_may_be_stable": true, "transition_levels": [{"charges": "+2/+1", "above_valence_band_eV": 3.55, "below_conduction_band_eV": 1.6}, {"charges": "+1/0", "above_valence_band_eV": 3.85, "below_conduction_band_eV": 1.29}]}, "structure": {"cell": {"a": 5.769, "b": 10.009, "c": 5.758, "beta": 109.37}, "sites": [["Ca", "2a", 0, 0, 0], ["Ca", "4g", 0, 0.3361, 0], ["Ca", "4h", 0, 0.1672, 0.5], ["Zn", "2d", 0, 0.5, 0.5], ["O", "4i", 0.2589, 0, 0.7417], ["O", "8j", 0.2444, 0.3381, 0.7465]], "relaxed_in": "r²SCAN", "starting_structure": "a calculated one from the Alexandria database"}, "ground_state": {"method": "r²SCAN", "program": "our DFT code", "energy_above_hull_meV_per_atom": 58, "magnetic_order": "none"}, "notes_on_the_results": {"notes": ["VASP then ran HSE06 on three of the defect's structures and on the perfect cell, with the atoms held. Those are the states that were stable in r²SCAN or might become so, and the hybrid hasn't tested any other charge. The valence-band top is the perfect cell's highest level, moved by r²SCAN's step from its k-point to the true top, and the gap of 5.1 eV is HSE06's by our DFT code.", "As the Fermi level rises through the gap, the defect's charge goes from +2 to +1, then 0. (+2/+1) lies 3.55 eV above the valence-band top and 1.60 eV below the conduction-band bottom. (+1/0) lies 3.85 eV above the valence-band top and 1.29 eV below the conduction-band bottom. No negative state was found to be stable in the gap.", "Counting from the valence-band top, the study from r²SCAN's energies, in the same gap, has (+2/+1) at 3.50 eV; (+1/0) at 3.81 eV.", "At a charge of +2, it has 3 O at 1.90 Å and 1 Zn at 2.29 Å, and one Zn atom has moved 1.1 Å away from it. At a charge of +1, with one unpaired electron and 50% of the atoms' spin on two Zn, it has 3 O at 1.98 Å and 1 Zn at 2.17 Å, and one Zn atom has moved 1.1 Å away from it. At a charge of 0, it has 3 O at 2.05 Å and 1 Zn at 2.09 Å, and one Zn atom has moved 1.0 Å away from it.", "No run was made at a negative charge, since the search stops where PBEsol shows no level of the defect's own for more electrons, so such a state isn't ruled out.", "HSE06 often makes so wide a gap too narrow, by a few tenths of an eV or, in the widest, by over 2 eV, so levels may lie further from one edge or both than is given, and one just inside the true gap may be missed."], "on_the_method": {"known_error": "This sort of defect wasn't checked systematically, but donors' levels deeper than 0.1 eV were 0.3 eV from measured ones on average, and anion vacancies' 0.5 eV."}}, "run_times": {"this_property": ["Our DFT code, r²SCAN single point (12 atoms, 4×4×4 k-mesh): 4 s on 4 vCPUs (AMD EPYC 9R45).", "Our DFT code, HSE06 single point with band energies (12 atoms, 36 k-points, bands at 4 k-points): 48 s on 16 vCPUs (AMD EPYC).", "Our DFT code, r²SCAN single point with band energies (12 atoms, 5×5×5 k-mesh, bands at 4 k-points): 12 s on 4 vCPUs (AMD EPYC).", "Our DFT code, r²SCAN DFPT Γ-point phonons, permittivity and Born charges with their ground state (12 atoms, 4×4×4 k-mesh, further k-points of its own for the field's response): 31 s on 16 vCPUs (AMD EPYC).", "pydefect, finite-size charge corrections, 9 runs: 2 to 3 s each on 4 vCPUs, summing to 21 s.", "Its runs, timed or not, include those on the perfect crystal, and the semilocal search for the defect's structures."]}}